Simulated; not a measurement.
{"formula": "Ac4Cu3MnO12", "space_group": "Im-3m", "property": "phonon spectrum", "method": {"name": "harmonic phonons by finite displacements in r²SCAN+U", "program": "Our DFT code for the forces and phonopy 4.13 for the interpolation, with our own scripts for the force constants and sums", "known_error": "In our tests of r²SCAN, 11 of 136 crystals with a measured structure had an imaginary mode, and in 7 crystals whose lowest mode was at 20i to 73i cm⁻¹, VASP's lay within 9 cm⁻¹ of it."}, "notes": ["The force constants are from frozen waves at 3 distinct wavevectors, on a superlattice that is at least 13 Å across. The softest waves were calculated again with more k-points.", "The electrons are smeared by 0.15 eV, which weakens any anomaly that comes from the Fermi surface.", "The zone's boundary is listed only where a wave doubles the cell.", "r²SCAN can invent an imaginary mode in a magnetic metal: in our test it gave a stable ferromagnet (hcp Co) a large one, in two programs.", "The k-points can move a metal's low modes far: in our tests a denser mesh raised one by half in one metal, and made a large imaginary one real in another.", "The dispersion's lines are in the reciprocal axes of the conventional cell, and run from Γ up to the wave that doubles the primitive cell. A point with * is interpolated, which is least sure for the lowest branches, and can make a real mode imaginary.", "A negative frequency is an imaginary one.", "The vibrations are calculated without spin–orbit coupling, which can shift them with such heavy atoms.", "The remaining notes are on the crystal's structure and ground state.", "r²SCAN binds monovalent Cu in oxides too weakly against divalent Cu and the metal, by about 0.1 eV for each Cu atom in our test against measurement. So it makes Cu₂O unstable against CuO and Cu, though the real one is stable.", "r²SCAN+U can choose the wrong magnetic order, or give one to a crystal that really has none."], "caution": "Some of these results are doubtful; see the notes after them.", "values": {"has_imaginary_modes": true, "most_imaginary_frequency_cm-1": -35, "most_imaginary_at": "H", "highest_frequency_cm-1": 627, "optical_frequencies_at_gamma_cm-1": [63, 63, 75, 105, 105, 105, 107, 107, 107, 107, 107, 107, 132, 132, 132, 227, 227, 227, 241, 241, 241, 242, 242, 242, 246, 246, 246, 279, 279, 279, 307, 307, 307, 317, 317, 317, 328, 328, 328, 368, 368, 368, 413, 438, 438, 449, 449, 449, 535, 535, 535, 555, 555, 555, 558, 558, 594], "frequencies_at_zone_boundary_cm-1": {"H": [-35, -35, -35, 68, 68, 68, 75, 75, 75, 108, 108, 108, 146, 146, 151, 172, 172, 172, 176, 176, 176, 240, 240, 240, 257, 257, 257, 281, 281, 281, 287, 287, 287, 292, 292, 292, 318, 318, 318, 343, 343, 343, 372, 372, 372, 424, 424, 445, 445, 445, 502, 524, 524, 545, 545, 545, 550, 550, 550, 627], "N": [65, 66, 80, 83, 88, 90, 91, 95, 108, 112, 113, 118, 141, 154, 158, 160, 166, 170, 172, 172, 179, 184, 213, 216, 222, 228, 251, 252, 269, 270, 274, 289, 291, 308, 311, 314, 322, 322, 326, 339, 341, 352, 362, 362, 393, 417, 426, 428, 428, 438, 462, 484, 487, 507, 542, 545, 548, 549, 580, 597]}, "dispersion_cm-1": {"(ζ, 0, 0)": {"ζ = 0": [0, 0, 0, 63, 63, 75, 105, 105, 105, 107, 107, 107, 107, 107, 107, 132, 132, 132, 227, 227, 227, 241, 241, 241, 242, 242, 242, 246, 246, 246, 279, 279, 279, 307, 307, 307, 317, 317, 317, 328, 328, 328, 368, 368, 368, 413, 438, 438, 449, 449, 449, 535, 535, 535, 555, 555, 555, 558, 558, 594], "ζ = 1/2*": [57, 57, 62, 72, 72, 91, 91, 91, 107, 108, 108, 124, 125, 149, 149, 153, 153, 173, 173, 198, 198, 199, 206, 212, 254, 254, 260, 260, 260, 261, 269, 290, 290, 297, 311, 311, 320, 324, 324, 341, 341, 345, 364, 364, 389, 402, 410, 423, 450, 450, 481, 491, 510, 541, 541, 545, 551, 551, 566, 606], "ζ = 1": [-35, -35, -35, 68, 68, 68, 75, 75, 75, 108, 108, 108, 146, 146, 151, 172, 172, 172, 176, 176, 176, 240, 240, 240, 257, 257, 257, 281, 281, 281, 287, 287, 287, 292, 292, 292, 318, 318, 318, 343, 343, 343, 372, 372, 372, 424, 424, 445, 445, 445, 502, 524, 524, 545, 545, 545, 550, 550, 550, 627]}, "(ζ, ζ, 0)": {"ζ = 0": [0, 0, 0, 63, 63, 75, 105, 105, 105, 107, 107, 107, 107, 107, 107, 132, 132, 132, 227, 227, 227, 241, 241, 241, 242, 242, 242, 246, 246, 246, 279, 279, 279, 307, 307, 307, 317, 317, 317, 328, 328, 328, 368, 368, 368, 413, 438, 438, 449, 449, 449, 535, 535, 535, 555, 555, 555, 558, 558, 594], "ζ = 1/4*": [44, 44, 66, 72, 77, 80, 100, 101, 102, 110, 111, 113, 118, 120, 139, 141, 142, 166, 205, 206, 209, 217, 218, 228, 238, 240, 241, 246, 252, 268, 281, 284, 284, 308, 311, 314, 318, 326, 327, 332, 333, 341, 364, 365, 373, 413, 435, 438, 440, 441, 450, 502, 517, 528, 538, 546, 553, 562, 571, 591], "ζ = 1/2": [65, 66, 80, 83, 88, 90, 91, 95, 108, 112, 113, 118, 141, 154, 158, 160, 166, 170, 172, 172, 179, 184, 213, 216, 222, 228, 251, 252, 269, 270, 274, 289, 291, 308, 311, 314, 322, 322, 326, 339, 341, 352, 362, 362, 393, 417, 426, 428, 428, 438, 462, 484, 487, 507, 542, 545, 548, 549, 580, 597]}, "(ζ, ζ, ζ)": {"ζ = 0": [0, 0, 0, 63, 63, 75, 105, 105, 105, 107, 107, 107, 107, 107, 107, 132, 132, 132, 227, 227, 227, 241, 241, 241, 242, 242, 242, 246, 246, 246, 279, 279, 279, 307, 307, 307, 317, 317, 317, 328, 328, 328, 368, 368, 368, 413, 438, 438, 449, 449, 449, 535, 535, 535, 555, 555, 555, 558, 558, 594], "ζ = 1/2*": [87, 87, 87, 87, 87, 87, 87, 87, 101, 101, 101, 110, 157, 157, 157, 160, 160, 160, 177, 177, 182, 182, 182, 183, 236, 248, 248, 248, 276, 276, 276, 281, 281, 318, 318, 318, 325, 325, 325, 331, 331, 356, 356, 356, 411, 411, 411, 428, 440, 440, 440, 490, 490, 490, 504, 504, 548, 584, 584, 584], "ζ = 1": [-35, -35, -35, 68, 68, 68, 75, 75, 75, 108, 108, 108, 146, 146, 151, 172, 172, 172, 176, 176, 176, 240, 240, 240, 257, 257, 257, 281, 281, 281, 287, 287, 287, 292, 292, 292, 318, 318, 318, 343, 343, 343, 372, 372, 372, 424, 424, 445, 445, 445, 502, 524, 524, 545, 545, 545, 550, 550, 550, 627]}}, "density_of_states": {"bin_width_cm-1": 40, "percent_of_modes": [0, 7, 13, 7, 8, 7, 8, 10, 9, 4, 6, 5, 4, 7, 4, 0], "percent_imaginary": "<0.1"}, "mean_frequency_cm-1": null, "zero_point_energy_meV_per_atom": null, "vibrational_entropy_J_per_K_mol_atoms": null, "isochoric_heat_capacity_J_per_K_mol_atoms": null}, "structure": {"cell": {"a": 7.846}, "sites": [["Cu", "6b", 0, 0.5, 0.5], ["Mn", "2a", 0, 0, 0], ["Ac", "8c", 0.25, 0.25, 0.25], ["O", "12d", 0.25, 0, 0.5], ["O", "12e", 0.2433, 0, 0]], "relaxed_in": "r²SCAN+U (U = 1.7 eV on Mn)", "starting_structure": "a calculated one from the Alexandria database"}, "ground_state": {"method": "r²SCAN+U", "program": "our DFT code", "energy_above_hull_meV_per_atom": 5, "magnetic_order": "antiferromagnetic"}, "notes_on_the_results": {"notes": ["There are imaginary modes at 1 of the 3 wavevectors that were calculated. The lowest calculated mode is 35i cm⁻¹ at H. It has 100% of its kinetic energy on O. O moves furthest. So the crystal, as calculated, would distort at 0 K, unless zero-point motion prevents it. Heat can make such a structure stable, which harmonic phonons can't show.", "The sums over the modes don't count as values, since they need every mode to be real. With every imaginary mode taken as a real one of the same size, the sums over the zone give a mean frequency of 284 cm⁻¹, a zero-point energy of 52.8 meV per atom, and at 298 K an entropy of 23.8 and a heat capacity of 20.8 J/(K·mol of atoms).", "It's calculated as a metal, without LO–TO splitting, so if the real crystal has a gap, the top of each band of modes may be too low.", "The forces are those of its calculated antiferromagnetic order at 0 K.", "The remaining notes are on the crystal's structure and ground state.", "The crystal comes out as a metal with its U, which suits insulators: a U favours moments, and an order of charges or orbitals that would open a gap can be missed."]}, "run_times": {"this_property": ["Our DFT code, r²SCAN+U single point, 11 runs (40 atoms, spin-polarised): from 50 s to 30 min (both of those: 108 k-points) on 16 vCPUs (Intel Xeon), summing to 2.1 h.", "Our DFT code, r²SCAN+U single point, 13 runs (spin-polarised): from 15 min to 24 min (both of those: 80 atoms, 54 k-points) on 32 vCPUs (Intel Xeon), summing to 3.8 h.", "phonopy, phonon spectrum and thermal properties from given force constants (20 atoms): 2 s on 4 vCPUs (AMD EPYC).", "phonopy, phonon density of states from given force constants (20 atoms): 2 s on 4 vCPUs (AMD EPYC).", "phonopy, phonon dispersion from given force constants (20 atoms): 2 s on 4 vCPUs (AMD EPYC).", "Together these used 157 vCPU-hours."]}}